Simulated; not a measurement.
{"material": "GaSb/Hg₀.₄₃₇₅Mg₀.₅₆₂₅Se₀.₈₁₂₅Te₀.₁₈₇₅ on GaSb(110)", "family": "junctions between semiconductors of different families", "design": {"substrate": "GaSb", "face": "110", "first": "GaSb", "second": "Hg0.4375Mg0.5625Se0.8125Te0.1875"}, "junction": "GaSb/Hg₀.₄₃₇₅Mg₀.₅₆₂₅Se₀.₈₁₂₅Te₀.₁₈₇₅ on GaSb(110)", "substrate": "GaSb", "face": "110", "method": "VASP. Each layer is strained to the substrate's lattice and relaxed in r²SCAN+rVV10. Its band edges are HSE06's, plus the shift that spin–orbit coupling gives the valence edge in r²SCAN. A superlattice of the two, relaxed in r²SCAN, lines them up. An alloy's conduction edge is the centre of its lowest unfolded valley. Its valence edge comes from the centre of its cell's three top levels, split again by the standard three-band formula, with its parents' calculated splitting under this strain and the cell's own strength of spin–orbit coupling.", "check_against_measurements": {"summary": "Against 14 measured junctions between families, the barrier for holes missed by 0.38 eV on average and by up to 0.75. Ten have germanium or its tin alloy as one side, six of them from one laboratory, and all ten steps came out too large in size. Only two join a III–V to a II–VI, and both came out about 0.2 eV too small. The other two, with silicon and copper chloride, came out 0.6 eV too small, and silicon-rich layers were left out of these rules after that was seen. Ten were measured on (001), where the offset depends on the interface's make-up, and all were calculated on (110). Barriers for electrons missed by 0.34 on average, their changes were no better than predicting none, and the gaps weren't scored.", "properties": {"barrier for holes": {"bar": "missed, with values 0.38 eV off on average against a bar of 0.34, though its error in a change is 0.17 where predicting no change has 0.49", "least_change_taken_as_resolved": "0.65 eV"}}, "failed": {"barrier for electrons": "an error in a change of 0.34 eV, against a bar of 0.17 and 0.33 for predicting no change"}}, "limits": "The atoms are at rest and the interfaces abrupt. Each layer is taken as coherent and uniform, whether or not it could be grown so. This method's gaps are mostly too small, by up to about 0.3 eV in cubic III–V compounds, 0.5 in cubic II–VI ones and 0.9 in ZnO, so it can close a narrow gap that is really open. Real interfaces between families mix and dope each other, which is left out. Against the centre of the top levels in cells of 256 atoms, in r²SCAN without spin–orbit coupling, an alloy's valence edge was mostly within 0.04 eV, but up to 0.12 too low in alloys of very unlike anions, whose highest, partly localised level lay up to 0.18 above it. The small cell also mixes the valleys, so the conduction edge can lie 0.3 eV above the cell's lowest level, and is then uncertain by about 0.1.", "definition": "A barrier is the step in energy that a carrier meets in passing from the first layer into the second, as the mean of the superlattice's two interfaces. For electrons it is the second layer's conduction edge less the first's, and for holes the first layer's valence edge less the second's.", "barriers_eV": {"HSE06": {"electrons": -0.474, "holes": 1.2}, "HSE06 with spin–orbit coupling": {"electrons": -0.474, "holes": 1.292}}, "alignment_as_calculated": "of type II, with electrons in the second layer and holes in the first, whose edges lie 0.12 eV apart (within the method's error of touching), though its smaller barrier is near enough to zero for the method's error to change the type", "first_layer": {"material": "GaSb", "cell": "four atoms", "unstrained_a_by_Vegards_law_A": 6.109, "mean_strain_in_plane_percent": 0.0, "strain_along_growth_axis_percent": 0.0, "mean_tensile_stress_in_plane_GPa": -0.1, "mean_bond_lengths_A": {"Ga–Sb": 2.645}, "band_gap_eV": {"HSE06": 0.815, "HSE06 with spin–orbit coupling": 0.593}, "HSE06_valleys_above_conduction_edge_eV": {"Γ": [-0.0], "L": [0.19, 0.19, 0.19, 0.19], "Δ": [0.55, 0.55, 0.55], "X": [0.6, 0.6, 0.6]}, "r2SCAN_splitting_of_top_two_valence_bands_eV": 0.0, "structure_before_relaxing": {"cell_A": [[4.32, 0.0, 0.0], [0.0, 6.109, 0.0], [0.0, 0.0, 4.32]], "symbols": ["Ga", "Sb", "Ga", "Sb"], "positions_A": [[0.0, 0.0, 1.08], [0.0, 1.527, 3.24], [2.16, 3.054, 3.24], [2.16, 4.582, 1.08]]}, "structure_after_relaxing": {"cell_A": [[4.32, 0.0, 0.0], [0.0, 6.109, 0.0], [0.0, 0.0, 4.32]], "symbols": ["Ga", "Sb", "Ga", "Sb"], "positions_A": [[0.0, 0.0, 1.08], [0.0, 1.527, 3.24], [2.16, 3.054, 3.24], [2.16, 4.582, 1.08]]}}, "second_layer": {"material": "Hg0.4375Mg0.5625Se0.8125Te0.1875", "cell": "one special quasirandom structure of 32 atoms", "unstrained_a_by_Vegards_law_A": 6.119, "mean_strain_in_plane_percent": -0.16, "strain_along_growth_axis_percent": 0.02, "mean_tensile_stress_in_plane_GPa": -0.0, "mean_bond_lengths_A": {"Hg–Se": 2.683, "Hg–Te": 2.783, "Mg–Se": 2.575, "Mg–Te": 2.759}, "band_gap_eV": {"HSE06": 1.54, "HSE06 with spin–orbit coupling": 1.411}, "HSE06_valleys_above_conduction_edge_eV": {"Γ": [0.0], "L": [1.38, 1.37, 1.38, 1.34], "X": [2.02, 2.03, 2.04], "Δ": [2.13, 2.13, 2.09]}, "splitting_of_top_two_valence_bands_from_its_parents_under_this_strain_eV": 0.01, "small_cells_own_highest_level_above_the_valence_edge_eV": 0.077, "structure_before_relaxing": {"cell_A": [[8.639, 0.0, 0.0], [0.0, 12.218, 0.0], [0.0, 0.0, 8.662]], "symbols": ["Hg", "Se", "Hg", "Se", "Mg", "Se", "Hg", "Se", "Mg", "Se", "Mg", "Se", "Mg", "Se", "Hg", "Se", "Hg", "Te", "Mg", "Te", "Hg", "Se", "Mg", "Se", "Hg", "Te", "Mg", "Se", "Mg", "Se", "Mg", "Se"], "positions_A": [[0.0, 0.0, 1.083], [0.0, 1.527, 3.248], [2.16, 3.054, 3.248], [2.16, 4.582, 1.083], [0.0, 0.0, 5.414], [0.0, 1.527, 7.579], [2.16, 3.054, 7.579], [2.16, 4.582, 5.414], [0.0, 6.109, 1.083], [0.0, 7.636, 3.248], [2.16, 9.164, 3.248], [2.16, 10.691, 1.083], [0.0, 6.109, 5.414], [0.0, 7.636, 7.579], [2.16, 9.164, 7.579], [2.16, 10.691, 5.414], [4.32, 0.0, 1.083], [4.32, 1.527, 3.248], [6.48, 3.054, 3.248], [6.48, 4.582, 1.083], [4.32, 0.0, 5.414], [4.32, 1.527, 7.579], [6.48, 3.054, 7.579], [6.48, 4.582, 5.414], [4.32, 6.109, 1.083], [4.32, 7.636, 3.248], [6.48, 9.164, 3.248], [6.48, 10.691, 1.083], [4.32, 6.109, 5.414], [4.32, 7.636, 7.579], [6.48, 9.164, 7.579], [6.48, 10.691, 5.414]]}, "structure_after_relaxing": {"cell_A": [[8.639, 0.0, 0.0], [0.0, 12.218, 0.0], [0.0, 0.0, 8.655]], "symbols": ["Hg", "Se", "Hg", "Se", "Mg", "Se", "Hg", "Se", "Mg", "Se", "Mg", "Se", "Mg", "Se", "Hg", "Se", "Hg", "Te", "Mg", "Te", "Hg", "Se", "Mg", "Se", "Hg", "Te", "Mg", "Se", "Mg", "Se", "Mg", "Se"], "positions_A": [[-0.045, 0.036, 1.056], [-0.031, 1.479, 3.329], [2.049, 3.195, 3.218], [2.105, 4.683, 1.016], [0.003, -0.022, 5.431], [-0.054, 1.501, 7.487], [2.143, 3.042, 7.546], [2.094, 4.713, 5.438], [0.116, 6.3, 1.089], [-0.0, 7.65, 3.288], [2.014, 9.25, 3.272], [2.085, 10.612, 1.078], [-0.053, 6.14, 5.423], [-0.09, 7.597, 7.545], [2.146, 9.07, 7.523], [2.064, 10.686, 5.389], [4.302, -0.132, 1.001], [4.329, 1.575, 3.211], [6.63, 3.086, 3.389], [6.633, 4.525, 1.052], [4.327, -0.121, 5.404], [4.336, 1.516, 7.538], [6.474, 2.963, 7.444], [6.492, 4.596, 5.45], [4.372, 6.14, 1.107], [4.31, 7.737, 3.375], [6.62, 9.251, 3.277], [6.504, 10.556, 1.056], [4.318, 6.002, 5.534], [4.391, 7.645, 7.511], [6.499, 9.146, 7.556], [6.591, 10.636, 5.45]]}}, "superlattice_before_relaxing": {"cell_A": [[8.639, 0.0, 0.0], [0.0, 12.218, 0.0], [0.0, 0.0, 34.589]], "symbols": ["Ga", "Sb", "Ga", "Sb", "Ga", "Sb", "Ga", "Sb", "Ga", "Sb", "Ga", "Sb", "Ga", "Sb", "Ga", "Sb", "Ga", "Sb", "Ga", "Sb", "Ga", "Sb", "Ga", "Sb", "Ga", "Sb", "Ga", "Sb", "Ga", "Sb", "Ga", "Sb", "Ga", "Sb", "Ga", "Sb", "Ga", "Sb", "Ga", "Sb", "Ga", "Sb", "Ga", "Sb", "Ga", "Sb", "Ga", "Sb", "Ga", "Sb", "Ga", "Sb", "Ga", "Sb", "Ga", "Sb", "Ga", "Sb", "Ga", "Sb", "Ga", "Sb", "Ga", "Sb", "Hg", "Se", "Hg", "Se", "Mg", "Se", "Hg", "Se", "Mg", "Se", "Mg", "Se", "Mg", "Se", "Hg", "Se", "Hg", "Te", "Mg", "Te", "Hg", "Se", "Mg", "Se", "Hg", "Te", "Mg", "Se", "Mg", "Se", "Mg", "Se", "Hg", "Se", "Hg", "Se", "Mg", "Se", "Hg", "Se", "Mg", "Se", "Mg", "Se", "Mg", "Se", "Hg", "Se", "Hg", "Te", "Mg", "Te", "Hg", "Se", "Mg", "Se", "Hg", "Te", "Mg", "Se", "Mg", "Se", "Mg", "Se"], "positions_A": [[0.0, -0.0, 1.08], [0.0, 1.527, 3.24], [2.16, 3.054, 3.24], [2.16, 4.582, 1.08], [0.0, -0.0, 5.4], [0.0, 1.527, 7.56], [2.16, 3.054, 7.56], [2.16, 4.582, 5.4], [0.0, -0.0, 9.719], [0.0, 1.527, 11.879], [2.16, 3.054, 11.879], [2.16, 4.582, 9.719], [0.0, -0.0, 14.039], [0.0, 1.527, 16.199], [2.16, 3.054, 16.199], [2.16, 4.582, 14.039], [0.0, 6.109, 1.08], [0.0, 7.636, 3.24], [2.16, 9.164, 3.24], [2.16, 10.691, 1.08], [0.0, 6.109, 5.4], [0.0, 7.636, 7.56], [2.16, 9.164, 7.56], [2.16, 10.691, 5.4], [0.0, 6.109, 9.719], [0.0, 7.636, 11.879], [2.16, 9.164, 11.879], [2.16, 10.691, 9.719], [0.0, 6.109, 14.039], [0.0, 7.636, 16.199], [2.16, 9.164, 16.199], [2.16, 10.691, 14.039], [4.32, -0.0, 1.08], [4.32, 1.527, 3.24], [6.48, 3.054, 3.24], [6.48, 4.582, 1.08], [4.32, -0.0, 5.4], [4.32, 1.527, 7.56], [6.48, 3.054, 7.56], [6.48, 4.582, 5.4], [4.32, -0.0, 9.719], [4.32, 1.527, 11.879], [6.48, 3.054, 11.879], [6.48, 4.582, 9.719], [4.32, -0.0, 14.039], [4.32, 1.527, 16.199], [6.48, 3.054, 16.199], [6.48, 4.582, 14.039], [4.32, 6.109, 1.08], [4.32, 7.636, 3.24], [6.48, 9.164, 3.24], [6.48, 10.691, 1.08], [4.32, 6.109, 5.4], [4.32, 7.636, 7.56], [6.48, 9.164, 7.56], [6.48, 10.691, 5.4], [4.32, 6.109, 9.719], [4.32, 7.636, 11.879], [6.48, 9.164, 11.879], [6.48, 10.691, 9.719], [4.32, 6.109, 14.039], [4.32, 7.636, 16.199], [6.48, 9.164, 16.199], [6.48, 10.691, 14.039], [8.595, 0.036, 18.335], [8.608, 1.479, 20.608], [2.049, 3.195, 20.497], [2.105, 4.683, 18.295], [0.003, 12.196, 22.709], [8.585, 1.501, 24.766], [2.143, 3.042, 24.825], [2.094, 4.713, 22.717], [0.116, 6.3, 18.368], [8.639, 7.65, 20.566], [2.014, 9.25, 20.551], [2.085, 10.612, 18.357], [8.586, 6.14, 22.701], [8.549, 7.597, 24.824], [2.146, 9.07, 24.802], [2.064, 10.686, 22.668], [4.302, 12.086, 18.28], [4.329, 1.575, 20.49], [6.63, 3.086, 20.668], [6.633, 4.525, 18.33], [4.327, 12.097, 22.682], [4.336, 1.516, 24.817], [6.474, 2.963, 24.723], [6.492, 4.596, 22.729], [4.372, 6.14, 18.386], [4.31, 7.737, 20.654], [6.62, 9.251, 20.556], [6.504, 10.556, 18.335], [4.318, 6.002, 22.813], [4.391, 7.645, 24.79], [6.499, 9.146, 24.835], [6.591, 10.636, 22.729], [8.595, 0.036, 26.99], [8.608, 1.479, 29.263], [2.049, 3.195, 29.153], [2.105, 4.683, 26.95], [0.003, 12.196, 31.365], [8.585, 1.501, 33.421], [2.143, 3.042, 33.481], [2.094, 4.713, 31.372], [0.116, 6.3, 27.023], [8.639, 7.65, 29.222], [2.014, 9.25, 29.206], [2.085, 10.612, 27.013], [8.586, 6.14, 31.357], [8.549, 7.597, 33.479], [2.146, 9.07, 33.457], [2.064, 10.686, 31.323], [4.302, 12.086, 26.935], [4.329, 1.575, 29.145], [6.63, 3.086, 29.323], [6.633, 4.525, 26.986], [4.327, 12.097, 31.338], [4.336, 1.516, 33.472], [6.474, 2.963, 33.378], [6.492, 4.596, 31.384], [4.372, 6.14, 27.041], [4.31, 7.737, 29.309], [6.62, 9.251, 29.211], [6.504, 10.556, 26.99], [4.318, 6.002, 31.468], [4.391, 7.645, 33.445], [6.499, 9.146, 33.49], [6.591, 10.636, 31.384]]}, "superlattice_after_relaxing": {"cell_A": [[8.639, 0.0, 0.0], [0.0, 12.218, 0.0], [0.0, 0.0, 34.589]], "symbols": ["Ga", "Sb", "Ga", "Sb", "Ga", "Sb", "Ga", "Sb", "Ga", "Sb", "Ga", "Sb", "Ga", "Sb", "Ga", "Sb", "Ga", "Sb", "Ga", "Sb", "Ga", "Sb", "Ga", "Sb", "Ga", "Sb", "Ga", "Sb", "Ga", "Sb", "Ga", "Sb", "Ga", "Sb", "Ga", "Sb", "Ga", "Sb", "Ga", "Sb", "Ga", "Sb", "Ga", "Sb", "Ga", "Sb", "Ga", "Sb", "Ga", "Sb", "Ga", "Sb", "Ga", "Sb", "Ga", "Sb", "Ga", "Sb", "Ga", "Sb", "Ga", "Sb", "Ga", "Sb", "Hg", "Se", "Hg", "Se", "Mg", "Se", "Hg", "Se", "Mg", "Se", "Mg", "Se", "Mg", "Se", "Hg", "Se", "Hg", "Te", "Mg", "Te", "Hg", "Se", "Mg", "Se", "Hg", "Te", "Mg", "Se", "Mg", "Se", "Mg", "Se", "Hg", "Se", "Hg", "Se", "Mg", "Se", "Hg", "Se", "Mg", "Se", "Mg", "Se", "Mg", "Se", "Hg", "Se", "Hg", "Te", "Mg", "Te", "Hg", "Se", "Mg", "Se", "Hg", "Te", "Mg", "Se", "Mg", "Se", "Mg", "Se"], "positions_A": [[-0.071, 0.098, 1.039], [-0.03, 1.708, 3.163], [2.143, 3.215, 3.265], [2.151, 4.809, 1.17], [-0.004, 0.183, 5.336], [-0.008, 1.708, 7.506], [2.147, 3.241, 7.568], [2.149, 4.761, 5.406], [-0.008, 0.184, 9.668], [-0.012, 1.721, 11.819], [2.153, 3.237, 11.889], [2.153, 4.771, 9.725], [0.003, 0.172, 13.949], [0.015, 1.687, 16.099], [2.143, 3.232, 16.213], [2.151, 4.781, 14.052], [-0.085, 6.211, 1.047], [-0.033, 7.825, 3.166], [2.145, 9.326, 3.251], [2.163, 10.909, 1.146], [-0.006, 6.298, 5.342], [-0.009, 7.819, 7.517], [2.146, 9.349, 7.564], [2.15, 10.865, 5.4], [-0.008, 6.296, 9.683], [-0.013, 7.819, 11.849], [2.15, 9.339, 11.89], [2.152, 10.873, 9.725], [-0.003, 6.321, 14.024], [0.002, 7.724, 16.247], [2.086, 9.305, 16.203], [2.153, 10.872, 14.055], [4.382, 0.13, 1.06], [4.323, 1.715, 3.188], [6.467, 3.268, 3.231], [6.461, 4.629, 0.988], [4.309, 0.18, 5.348], [4.306, 1.711, 7.509], [6.47, 3.234, 7.546], [6.474, 4.771, 5.394], [4.314, 0.179, 9.661], [4.313, 1.711, 11.81], [6.465, 3.246, 11.871], [6.473, 4.765, 9.703], [4.309, 0.178, 13.949], [4.294, 1.701, 16.085], [6.485, 3.153, 16.123], [6.478, 4.781, 14.033], [4.38, 6.23, 1.064], [4.328, 7.83, 3.18], [6.468, 9.391, 3.221], [6.463, 10.745, 0.967], [4.311, 6.291, 5.342], [4.306, 7.822, 7.506], [6.469, 9.346, 7.554], [6.473, 10.88, 5.397], [4.316, 6.295, 9.662], [4.316, 7.822, 11.817], [6.472, 9.356, 11.905], [6.473, 10.87, 9.721], [4.313, 6.302, 13.97], [4.296, 7.869, 16.079], [6.527, 9.275, 16.218], [6.479, 10.88, 14.084], [8.606, 0.034, 18.236], [8.595, 1.276, 20.681], [2.089, 2.891, 20.563], [2.147, 4.477, 18.334], [0.01, 11.996, 22.768], [8.599, 1.3, 24.818], [2.157, 2.85, 24.821], [2.11, 4.523, 22.718], [0.139, 6.072, 18.496], [8.653, 7.471, 20.64], [2.043, 9.055, 20.536], [2.112, 10.5, 18.363], [8.609, 5.954, 22.759], [8.554, 7.411, 24.867], [2.155, 8.883, 24.792], [2.072, 10.494, 22.659], [4.313, 12.108, 18.097], [4.377, 1.33, 20.545], [6.635, 2.882, 20.711], [6.53, 4.451, 18.416], [4.353, 11.885, 22.762], [4.352, 1.319, 24.879], [6.49, 2.752, 24.737], [6.518, 4.407, 22.758], [4.305, 6.228, 18.219], [4.313, 7.522, 20.711], [6.604, 9.038, 20.549], [6.502, 10.477, 18.374], [4.337, 5.797, 22.861], [4.394, 7.441, 24.831], [6.491, 8.947, 24.834], [6.613, 10.421, 22.731], [8.611, -0.166, 27.051], [8.62, 1.291, 29.314], [2.069, 2.996, 29.15], [2.108, 4.489, 26.958], [0.028, 12.013, 31.411], [8.615, 1.356, 33.484], [2.141, 3.068, 33.699], [2.107, 4.496, 31.369], [0.111, 6.086, 27.042], [8.648, 7.453, 29.23], [2.024, 9.045, 29.184], [2.11, 10.422, 27.018], [8.638, 5.948, 31.357], [8.594, 7.451, 33.487], [2.137, 9.143, 33.698], [2.05, 10.462, 31.307], [4.322, 11.916, 27.035], [4.358, 1.388, 29.247], [6.658, 2.906, 29.339], [6.63, 4.322, 26.999], [4.304, 11.859, 31.42], [4.334, 1.386, 33.53], [6.491, 2.832, 33.409], [6.524, 4.427, 31.391], [4.373, 5.945, 27.095], [4.325, 7.545, 29.366], [6.629, 9.049, 29.175], [6.511, 10.363, 26.982], [4.315, 5.781, 31.498], [4.339, 7.453, 33.501], [6.473, 8.932, 33.394], [6.612, 10.45, 31.334]]}, "run_times": ["r²SCAN+rVV10 relaxation of a strained layer in VASP, 2 runs (4 to 32 atoms): 118 to 3,879 s each on 16 vCPUs (AMD EPYC).", "r²SCAN and HSE06 levels of a strained layer in VASP, 2 runs (4 to 32 atoms): 167 to 2,571 s each on 16 vCPUs (Intel Xeon).", "r²SCAN levels of a strained layer, without and with spin–orbit coupling, in VASP, 2 runs (4 to 32 atoms): 142 to 699 s each on 16 vCPUs (AMD EPYC).", "r²SCAN relaxation of the superlattice in VASP, 2 runs (128 atoms): 3,587 to 4,479 s each on 60 vCPUs (AMD EPYC)."]}